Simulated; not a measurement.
{"defect": "interstitial H", "place": "0.7 Å into the amorphous SiO₂ from interface 2, the first interface of SiO₂ with ZrO₂", "stack": "ZrO₂/SiO₂ on Si(001)", "series": ["interstitial H in a stack of ZrO₂/SiO₂ on Si(001), by its depth at interface 2, the first interface of SiO₂ with ZrO₂"], "model": "The clean cell has 289 atoms and is 10.9 × 10.9 Å in the plane. It repeats 16 Å of Si, 6 Å of amorphous SiO₂, 10 Å of amorphous ZrO₂ and 6 Å of amorphous SiO₂, with no vacuum. The cell is a periodic stack of 16 Å of Si(001), at its own r²SCAN lattice in the plane, and 10 Å of amorphous ZrO₂, of about 5.5 g/cm³, with 6 Å of amorphous SiO₂ between them on each side. The channel's two faces have 24 Si–O and 4 Si–H bonds, and 2 Si–Si between their own atoms. The film has just enough oxygen to close every shell. The learned potentials NEP89 and PET-MAD melted the film and cooled it over about 160 ps, with restraints that kept the faces' chosen bonds, the layers and a small dipole, and kept it from crystallising. It was chosen from several such quenches for a clean gap and a weak field in the channel, in r²SCAN, as HfO₂/SiO₂ on Si(001), whose elements were then changed. r²SCAN made and undid 12 defects in it, to let it settle, and relaxed its atoms and its period. A real interface has many local structures, and this is only one model.", "method": "Plane-wave PAW DFT in our DFT code, with waves that fade out about a cutoff of 510 eV and end at 561, the one k-point (¼, ¼, ¼) and 0.01 eV of Gaussian smearing. The meta-GGA r²SCAN and the screened hybrid HSE06 each relaxed all the atoms, at a fixed lattice. The learned potential PET-MAD, which knows no charge, relaxed 78 starts near this site and proposed 27 forms. Rough neutral single points, and then the relaxed states' orbitals, suggested which charges could be stable with the Fermi level between about -1.6 and 2.7 eV on HSE06's scale below. No charge past ±4 was tried, nor past ±2 in a cell that differs from the clean one only by an O atom or an added H. r²SCAN relaxed the likeliest forms, and some that were built by rule, with the charge +1, 0 or −1. In each charge that it held, it also relaxed any new form among the lowest two that another learned potential found from those forms and 32 or more distortions. That search had two rounds, whose starts and forms are counted together, repeats included. The second had more and other distortions, and handed up to twice as many forms to r²SCAN. HSE06 relaxed the lowest of them and further starts, with the charge +1, 0 or −1. Each charge's lowest state was then solved again, in every functional, with a free spin and a search for lower electronic states. A charge counts only if it stays at the defect. Its periodic images are removed by this study's own solution of Komsa and Pasquarello's model, with a Gaussian charge and a fitted dipole between layers of calculated permittivity, lined up at the far atoms. As a check, HSE06 relaxed each state again in a cell of twice the area, without that search. A layer's band edges are calculated apart, in the same functional on a k-mesh, and lined up by the potential at its inner atoms. They are the bulk material's, and lack a thin layer's confinement, though a monolayer's are those of the lone sheet. A crystal's have r²SCAN's shift from spin–orbit coupling, which nothing else has, and a glass's lie in the tails of its bands. No energy has vibrations or temperature.", "known_errors": "Against 10 measured levels of dangling bonds at Si and SiC under SiO₂, HSE06 was 0.58 eV off on average (28% of the gap). That failed our check, as it did no better between like cases than predicting no change. On Si its +1/0 levels were on average 0.31 eV too low (28%), and its 0/−1 levels 0.13 eV too high (12%). On SiC those of a C adatom over a second-layer C, which may not be the measured centre, were 2.01 eV too high (62%). Against 46 measured levels of main-group defects in bulk crystals, placed in the middle of such stacks' channels, HSE06 gave a value for 43, and was 0.13 eV off on average (7% of the gap). That missed our marks, but beat predicting no change between like cases. Against 24 measured levels of transition metals placed likewise, HSE06 was 0.18 eV off on average (13% of the gap). That passed our check. Against 9 measured levels in insulators, which are less surely assigned, HSE06 gave a value for 7, and was 0.54 eV off on average (8% of the insulator's calculated gap), mostly too low. That missed our marks, but beat predicting no change between like cases. Against 36 measured valence offsets at insulators, HSE06 was 0.73 eV off on average (36% of their size), mostly too low. That missed our marks, but beat predicting no change between like cases. HSE06's isotropic hyperfine couplings were a median of 22% from 9 measured ones. That missed our marks, but beat predicting no change between like cases. This stack's HSE06 barrier for holes from Si into amorphous SiO₂, as a mean over its interfaces, is 0.61 eV (14%) under the median of 4 laboratories' measurements. This stack's HSE06 barrier for electrons from the valence edge of Si into amorphous SiO₂, as a mean over its interfaces, is 0.63 eV (15%) under the median of 2 laboratories' measurements. A 4×4 k-mesh moved r²SCAN's formation energies of seven defects by up to 0.03 eV (about 1%) in a stack on Si that is 12 Å wide, and a Si vacancy's by 0.18 eV (about 5%) in one of 11 Å. The search for forms had one round unless the method says two, and it can miss a lower one, above all in a glass. After one round, a harder search put some charge over 0.1 eV lower in r²SCAN in 18 of 70 random defects, by 0.55 eV on average (19% of those formation energies) and up to 1.3. After two, a third round did so in 8 of 50 others, by 0.47 eV on average (23% of those formation energies) and up to 1.0. A state with fewer than two unpaired electrons had our DFT code's light search for lower electronic states, and its standard one lowered none of 180 such states. In 139 defects, VASP's r²SCAN levels on the same structures differed by 0.02 eV on average (0.8% of the first layer's HSE06 gap).", "notes": ["In charge +1 the atoms ended in different forms in HSE06 and r²SCAN, so part of their difference is one of structure.", "In HSE06's charge 0 the H is no atom or hydride, but still a proton on an anion, and each electron beyond charge +1 lies on the stack's own atoms beside it.", "The defect may have further levels in its own layer's wider gap, since a charge whose orbital lies in the bands of Si can't be kept on it here.", "In charge −1 it lies 1.5 Å into the amorphous ZrO₂ from interface 2, the first interface of SiO₂ with ZrO₂.", "At a level outside the gap of Si, one of the two charges would in time give its carrier to those bands. It stays at the defect here, since this thin cell's gap is wider or its own atoms hold it."], "conventions": "Edges, levels and orbitals count from each functional's own valence edge of Si, where that layer comes nearest to the defect. A formation energy has the Fermi level there, and exchanges atoms with H₂ molecules. Atoms keep their numbers in the clean stack. The near atoms' places count from the defect's centre, with z across the layers. Each is at its periodic image nearest that, so a bond may cross the cell's edge. An IAO charge is an atom's charge in our DFT code's intrinsic atomic orbitals. A distortion includes any shift of whole layers against each other, which so small a cell can exaggerate.", "band_edges_eV": {"HSE06": {"Si": {"valence": 0.0, "conduction": 1.13}, "amorphous SiO₂": {"valence": -3.52, "conduction": 3.95}, "amorphous ZrO₂": {"valence": -3.09, "conduction": 1.97}}, "HISS": {"Si": {"valence": 0.0, "conduction": 1.41}, "amorphous SiO₂": {"valence": -4.03, "conduction": 4.51}, "amorphous ZrO₂": {"valence": -3.52, "conduction": 2.34}}, "TASK": {"Si": {"valence": 0.0, "conduction": 1.0}, "amorphous SiO₂": {"valence": -3.27, "conduction": 5.23}, "amorphous ZrO₂": {"valence": -2.83, "conduction": 1.84}}, "r²SCAN": {"Si": {"valence": 0.0, "conduction": 0.76}, "amorphous SiO₂": {"valence": -2.93, "conduction": 3.44}, "amorphous ZrO₂": {"valence": -2.63, "conduction": 1.36}}, "G₀W₀ from HSE06, in the bulk crystal, on HSE06's scale, with no like correction to the defect's levels": {"known_error": "G₀W₀'s edges aren't shown to be better than the hybrids'. It has no vertex terms or vibrations, its gap of Si is 1.41 eV, or 26% over the 1.12 measured at room temperature, and a start from r²SCAN made seven crystals' gaps 6 to 15% narrower.", "Si": {"valence": -0.55, "conduction": 0.86}}}, "lowest held charges as the Fermi level rises through the gap of Si": {"HSE06": ["+1", "−1"], "HISS": ["+1", "−1"], "TASK": ["+1", "−1"], "r²SCAN": ["+1", "−1"]}, "charge_transition_levels": [{"charges": "+1/0", "eV": {"HSE06": 1.38, "HISS": 1.51, "TASK": 1.22, "r²SCAN": 0.95}, "against Si": {"over the conduction edge": ["HSE06", "HISS", "TASK", "r²SCAN"]}, "in_HSE06": {"both_charges_can_be_the_lowest": false, "mass_weighted_distortion_angstrom_root_u": 11.7, "note": "The two charges differ in their bonds, so the distortion and any relaxation energy include that rebonding, which may have a barrier.", "from the edges of Si, eV": {"over_valence": 1.38, "under_conduction": -0.25}, "from the edges of amorphous SiO₂, eV": {"over_valence": 4.9, "under_conduction": 2.58}, "from the edges of amorphous ZrO₂, eV": {"over_valence": 4.47, "under_conduction": 0.6}, "eV in a cell of twice the area": 1.4}}, {"charges": "+1/−1", "eV": {"HSE06": 0.59, "HISS": 0.72, "TASK": 0.16, "r²SCAN": 0.27}, "against Si": {"in the gap": ["HSE06", "HISS", "TASK", "r²SCAN"]}, "in_HSE06": {"both_charges_can_be_the_lowest": true, "mass_weighted_distortion_angstrom_root_u": 11.7, "note": "The two charges differ in their bonds, so the distortion and any relaxation energy include that rebonding, which may have a barrier.", "from the edges of Si, eV": {"over_valence": 0.59, "under_conduction": 0.54}, "from the edges of amorphous SiO₂, eV": {"over_valence": 4.11, "under_conduction": 3.36}, "from the edges of amorphous ZrO₂, eV": {"over_valence": 3.68, "under_conduction": 1.38}, "eV in a cell of twice the area": 0.6}}, {"charges": "0/−1", "eV": {"HSE06": -0.2, "HISS": -0.08, "TASK": -0.9, "r²SCAN": -0.41}, "against Si": {"under the valence edge": ["HSE06", "HISS", "TASK", "r²SCAN"]}, "in_HSE06": {"both_charges_can_be_the_lowest": false, "mass_weighted_distortion_angstrom_root_u": 8.3, "note": "The two charges differ in their bonds, so the distortion and any relaxation energy include that rebonding, which may have a barrier.", "from the edges of Si, eV": {"over_valence": -0.2, "under_conduction": 1.33}, "from the edges of amorphous SiO₂, eV": {"over_valence": 3.32, "under_conduction": 4.15}, "from the edges of amorphous ZrO₂, eV": {"over_valence": 2.89, "under_conduction": 2.17}, "eV in a cell of twice the area": -0.2}}], "U = E(q+1) + E(q−1) − 2E(q), in eV, by q": {"0": {"HSE06": -1.58, "HISS": -1.59, "TASK": -2.12, "r²SCAN": -1.36}}, "charge_states": [{"charge": "+1", "formation_energy_eV": {"HSE06": -0.35, "HISS": -0.5, "r²SCAN": 0.04}, "in_HSE06": {"net_spin_moment_mu_B": 0, "atoms": [{"atom": "H290", "bonds_angstrom": {"O164": 0.967}, "iao_charge": 0.42}, {"atom": "Zr136", "bonds_angstrom": {"O226": 1.968, "O124": 2.005, "O167": 2.022, "O288": 2.091, "O238": 2.146}, "iao_charge": 1.6, "iao_charge_in_the_clean_stack": 1.61}, {"atom": "O165", "bonds_angstrom": {"Zr148": 2.079, "Zr168": 2.196, "Zr274": 2.196}, "bond_angles_degrees": [104.5, 108.6, 114.6], "iao_charge": -0.83, "iao_charge_in_the_clean_stack": -0.82}, {"atom": "Zr208", "bonds_angstrom": {"O277": 2.089, "O128": 2.097, "O125": 2.129, "O256": 2.141, "O286": 2.144, "O200": 2.271, "O173": 2.311}, "iao_charge": 1.6, "iao_charge_in_the_clean_stack": 1.58}, {"atom": "O273", "bonds_angstrom": {"Zr283": 1.983, "Zr274": 2.055}, "bond_angles_degrees": [104.0], "iao_charge": -0.79, "iao_charge_in_the_clean_stack": -0.83}, {"atom": "O215", "bonds_angstrom": {"Zr182": 1.921, "Zr239": 1.989}, "bond_angles_degrees": [141.2], "iao_charge": -0.73, "iao_charge_in_the_clean_stack": -0.77}, {"atom": "Zr274", "bonds_angstrom": {"O151": 2.028, "O273": 2.055, "O263": 2.079, "O196": 2.111, "O279": 2.142, "O165": 2.196}, "iao_charge": 1.58, "iao_charge_in_the_clean_stack": 1.59}, {"atom": "Zr239", "bonds_angstrom": {"O241": 1.97, "O215": 1.989, "O231": 2.007, "O256": 2.105, "O132": 2.188, "O121": 2.69}, "iao_charge": 1.65, "iao_charge_in_the_clean_stack": 1.67}], "new_bonds_angstrom": {"O121–Zr239": 2.69, "O164–H290": 0.97, "O165–Zr274": 2.2}, "broken_bonds_angstrom": {"Zr136–O165": 2.91, "Zr208–O273": 2.98, "O215–Zr274": 3.33, "Zr239–O273": 2.87, "Zr239–O286": 3.48}, "largest_move_of_a_host_atom_angstrom": {"within 5 Å": 0.6, "beyond": 0.6}, "included_correction_for_periodic_images_eV": -0.05, "near_atoms_angstrom": {"H290": [-0.18, -0.38, -0.22], "O164": [0.5, -1.03, 0.01], "O127": [-1.08, 1.59, 0.12], "O215": [-1.56, -0.85, 1.79], "O190": [1.48, 2.03, -0.17], "Si138": [1.24, -1.96, -1.17], "Si282": [0.03, 2.65, -0.5], "Zr182": [0.14, -1.62, 2.27], "O289": [1.49, -1.18, -2.53], "Si271": [-2.47, 1.88, 0.88], "O220": [0.11, 0.84, -3.15], "O195": [1.96, -0.53, 2.7], "O262": [2.66, -2.22, -0.45], "O286": [-0.54, -3.32, 1.28], "O130": [0.1, 2.53, 2.55], "O201": [0.37, -3.3, -1.4], "O132": [-3.6, 0.75, 0.83], "Zr239": [-3.43, -1.37, 1.35], "O241": [-3.54, -1.9, -0.55], "O263": [-0.07, -0.61, 4.08], "O125": [-0.27, -3.11, 3.69], "O196": [-0.79, 1.67, 4.72], "O273": [-2.73, -1.75, 4.11], "Zr274": [-1.86, -0.12, 5.02], "Zr208": [-1.81, -4.23, 2.74], "O256": [-3.64, -3.33, 2.08], "O121": [4.9, -2.14, 1.07], "O231": [-4.81, -0.55, 2.55], "O173": [-2.14, -5.09, 0.62], "O277": [-0.42, 5.11, 2.81], "O151": [-3.69, 0.7, 4.72], "O200": [-2.98, 4.71, 2.72], "O279": [-1.54, -1.82, 6.27], "O238": [-2.61, 3.65, 5.28], "O128": [-2.68, -4.51, 4.63], "Zr168": [0.12, 2.36, 6.64], "O165": [-1.36, 0.77, 6.96], "Zr283": [-3.36, -2.86, 5.63], "Zr148": [-0.68, -0.82, 8.11], "O167": [-4.08, 1.28, 7.13], "Zr136": [-3.13, 3.06, 7.28], "O288": [-1.19, 3.76, 7.64], "O124": [-4.52, 4.43, 6.81], "O226": [-3.45, 2.61, 9.17]}}, "change of HSE06's formation energy in a cell of twice the area, eV": -0.02, "higher_forms_without_the_electronic_search": {"r²SCAN": [{"eV_higher": 0.06, "net_spin_moment_mu_B": 0, "new_bonds_angstrom": {"O164–H290": 0.98}}, {"eV_higher": 0.17, "net_spin_moment_mu_B": 0, "new_bonds_angstrom": {"O190–H290": 0.99}}, {"eV_higher": 0.3, "net_spin_moment_mu_B": 0, "new_bonds_angstrom": {"O143–Si282": 1.63, "O165–Zr274": 2.17, "O190–Zr230": 2.31, "O190–H290": 0.97, "O215–Si271": 1.65}, "broken_bonds_angstrom": {"Zr136–O165": 2.95, "O143–Si271": 2.82, "O190–Si282": 3.15, "O215–Zr274": 3.07}}]}}, {"charge": "0", "formation_energy_eV": {"HSE06": 1.03, "HISS": 1.02, "r²SCAN": 0.99}, "in_HSE06": {"net_spin_moment_mu_B": 1, "atoms": [{"atom": "H290", "bonds_angstrom": {"O164": 0.974}, "iao_charge": 0.41}, {"atom": "Zr140", "bonds_angstrom": {"O201": 1.968, "O252": 2.055, "O173": 2.057, "O286": 2.211, "O139": 2.291}, "iao_charge": 1.44, "iao_charge_in_the_clean_stack": 1.73}], "new_bonds_angstrom": {"O164–H290": 0.97}, "largest_move_of_a_host_atom_angstrom": {"within 5 Å": 0.54, "beyond": 0.21}, "hirshfeld_spins": {"Zr140": 0.51, "Zr182": 0.22}, "hyperfine_couplings_MHz": [{"atom": "Zr140", "isotope": "Zr-91", "isotropic": -142.8, "principal_values": [-154.5, -148.7, -125.1]}, {"atom": "Zr182", "isotope": "Zr-91", "isotropic": -33.6, "principal_values": [-53.7, -27.4, -19.8]}, {"atom": "O252", "isotope": "O-17", "isotropic": -20.9, "principal_values": [-31.7, -15.7, -15.4]}, {"atom": "O286", "isotope": "O-17", "isotropic": -7.6, "principal_values": [-18.2, -2.6, -1.9]}], "included_correction_for_periodic_images_eV": 0.0, "near_atoms_angstrom": {"H290": [0.0, 0.0, 0.0], "O164": [0.39, -0.88, 0.15], "O127": [-1.01, 1.65, 0.14], "Si138": [1.07, -1.8, -1.08], "O190": [1.49, 2.11, -0.22], "Si282": [0.04, 2.77, -0.5], "O215": [-1.44, -0.46, 2.4], "Zr182": [0.18, -1.67, 2.33], "O289": [1.21, -1.0, -2.44], "Si271": [-2.4, 1.89, 0.93], "O201": [0.18, -3.12, -1.23], "O195": [2.01, -0.52, 2.64], "O262": [2.55, -2.12, -0.55], "O286": [-1.32, -2.81, 1.34], "O220": [0.13, 1.05, -3.38], "O132": [-3.43, 0.66, 0.87], "O130": [0.14, 2.56, 2.56], "O139": [-0.01, 4.21, 0.23], "Zr140": [-0.34, -4.41, 0.17], "O252": [1.6, -4.86, 0.68], "O173": [-2.19, -5.06, 0.78]}}, "change of HSE06's formation energy in a cell of twice the area, eV": 0.01, "higher_forms_without_the_electronic_search": {"r²SCAN": [{"eV_higher": 1.29, "net_spin_moment_mu_B": 1}]}}, {"charge": "−1", "formation_energy_eV": {"HSE06": 0.83, "HISS": 0.94, "r²SCAN": 0.59}, "in_HSE06": {"net_spin_moment_mu_B": 0, "atoms": [{"atom": "H290", "bonds_angstrom": {"Zr182": 1.905, "Zr144": 1.909}, "bond_angles_degrees": [109.9], "iao_charge": -0.21}, {"atom": "O173", "bonds_angstrom": {"Si135": 1.608, "Zr140": 1.98}, "bond_angles_degrees": [150.7], "iao_charge": -0.86, "iao_charge_in_the_clean_stack": -0.86}, {"atom": "Zr208", "bonds_angstrom": {"O125": 2.088, "O128": 2.116, "O286": 2.137, "O256": 2.164, "O277": 2.177, "O273": 2.19, "O200": 2.322}, "iao_charge": 1.6, "iao_charge_in_the_clean_stack": 1.58}, {"atom": "Zr239", "bonds_angstrom": {"O231": 1.984, "O241": 1.985, "O215": 2.03, "O256": 2.096, "O132": 2.194, "O121": 2.772}, "iao_charge": 1.67, "iao_charge_in_the_clean_stack": 1.67}, {"atom": "O273", "bonds_angstrom": {"Zr283": 1.989, "Zr274": 2.154, "Zr208": 2.19}, "bond_angles_degrees": [104.9, 105.8, 134.5], "iao_charge": -0.78, "iao_charge_in_the_clean_stack": -0.83}], "new_bonds_angstrom": {"O121–Zr239": 2.77, "Zr144–H290": 1.91, "Zr182–H290": 1.91}, "broken_bonds_angstrom": {"O173–Zr208": 2.92, "Zr239–O273": 2.94}, "largest_move_of_a_host_atom_angstrom": {"within 5 Å": 0.32, "beyond": 0.31}, "localised_orbitals": [{"eV": -2.49, "spin": "both", "filling": 1.0, "share_on_the_near_atoms": 0.79, "largest_shares": {"H290": 0.35, "O215": 0.14, "O195": 0.07}}], "included_correction_for_periodic_images_eV": -0.13, "near_atoms_angstrom": {"O164": [0.71, -1.25, 0.27], "O127": [-1.09, 1.67, 0.12], "H290": [0.15, 0.39, 2.15], "O190": [1.48, 2.04, -0.25], "Si138": [1.23, -1.96, -1.07], "Zr182": [0.23, -1.52, 2.19], "Si282": [0.03, 2.69, -0.5], "O289": [1.23, -1.04, -2.39], "O215": [-1.72, -0.77, 2.32], "Si271": [-2.49, 1.89, 0.86], "O286": [-0.93, -3.15, 1.28], "O220": [0.12, 0.98, -3.43], "O201": [0.35, -3.3, -1.36], "O195": [2.15, -0.65, 2.82], "O130": [0.12, 2.64, 2.55], "O132": [-3.54, 0.68, 0.78], "O262": [2.81, -2.26, -0.8], "Zr239": [-3.34, -1.44, 1.3], "O241": [-3.39, -1.9, -0.63], "Zr144": [1.11, 1.1, 3.64], "Zr140": [-0.4, -4.55, -0.02], "Zr274": [-1.84, -0.35, 4.44], "O125": [-0.12, -3.18, 3.62], "O273": [-2.63, -2.3, 4.02], "O231": [-4.71, -0.64, 2.48], "Zr208": [-1.89, -4.07, 2.96], "O256": [-3.69, -3.39, 1.98], "O121": [4.89, -2.17, 0.99], "O173": [-2.25, -5.18, 0.28], "Si135": [-3.3, 4.73, 1.01], "O277": [-0.46, 5.19, 2.75], "O200": [-2.95, 4.77, 2.67], "O128": [-2.64, -4.69, 4.83], "Zr283": [-3.31, -2.97, 5.77]}}, "change of HSE06's formation energy in a cell of twice the area, eV": 0.01, "higher_forms_without_the_electronic_search": {"HSE06": [{"eV_higher": 0.11, "net_spin_moment_mu_B": 0, "new_bonds_angstrom": {"Zr144–H290": 1.93, "Zr182–H290": 1.99}, "broken_bonds_angstrom": {"Zr144–O195": 3.34, "O173–Zr208": 2.89}}], "r²SCAN": [{"eV_higher": 0.07, "net_spin_moment_mu_B": 0, "new_bonds_angstrom": {"Zr144–H290": 1.93, "Zr182–H290": 1.99}, "broken_bonds_angstrom": {"Zr144–O195": 3.4}}, {"eV_higher": 0.56, "net_spin_moment_mu_B": 0, "new_bonds_angstrom": {"Si138–H290": 1.49, "Zr140–O164": 2.03, "O190–Zr230": 2.47, "Zr245–O249": 2.64}, "broken_bonds_angstrom": {"Si138–O164": 2.87}}, {"eV_higher": 0.74, "net_spin_moment_mu_B": 0, "new_bonds_angstrom": {"O121–Zr239": 2.41, "O163–Si189": 1.73, "Si189–H290": 1.55, "Zr253–H290": 2.1}, "broken_bonds_angstrom": {"O173–Zr208": 2.96, "Si189–O259": 2.93, "Zr239–O273": 2.84}}, {"eV_higher": 1.19, "net_spin_moment_mu_B": 0, "new_bonds_angstrom": {"O190–Zr230": 2.2, "Si282–H290": 1.5}}, {"eV_higher": 1.22, "net_spin_moment_mu_B": 0, "new_bonds_angstrom": {"Zr239–H290": 1.84}, "broken_bonds_angstrom": {"Zr239–O273": 2.86}}, {"eV_higher": 1.4, "net_spin_moment_mu_B": 0, "new_bonds_angstrom": {"Zr230–H290": 1.88, "Zr260–H290": 1.93}}]}}], "agreement_of_the_functionals": {"formation_energies_of_one_sign": "2 of 3"}, "run_times": ["r²SCAN relaxation in our DFT code, 28 runs (289 to 290 atoms): 106 to 1,269 s each on 16 vCPUs (AMD EPYC, Intel Xeon, Intel Xeon 6975P-C).", "search of the defect's forms with the learned potential PET-MAD, 2 runs (290 atoms): 707 to 868 s each on 16 vCPUs (AMD EPYC).", "r²SCAN single point with a search for lower states in our DFT code, 4 runs (289 to 290 atoms): 267 to 870 s each on 16 vCPUs (AMD EPYC, Intel Xeon).", "r²SCAN rough single points on the proposed forms in our DFT code, 7 runs (290 atoms): 35 to 522 s each on 16 vCPUs (AMD EPYC, Intel Xeon).", "r²SCAN relaxation in our DFT code, 2 runs (290 atoms): 21 to 22 s each on one H100.", "relaxations with a learned potential, and not DFT, 6 runs (290 atoms): 10 to 25 s each on one shared H100.", "HSE06 relaxation in our DFT code, 5 runs (289 to 290 atoms): 528 to 1,402 s each on 32 vCPUs (AMD EPYC, AMD EPYC 9755).", "HSE06 single point with a search for lower states in our DFT code, 4 runs (289 to 290 atoms): 1,065 to 2,491 s each on 32 vCPUs (AMD EPYC, Intel Xeon).", "HISS single point with a search for lower states in our DFT code, 4 runs (289 to 290 atoms): 1,199 to 1,675 s each on 32 vCPUs (AMD EPYC).", "TASK single point with a search for lower states in our DFT code, 4 runs (289 to 290 atoms): 364 to 943 s each on 16 vCPUs (AMD EPYC, Intel Xeon).", "HSE06 relaxation in our DFT code, 4 runs (578 to 579 atoms): 58 to 149 s each on one H100."]}